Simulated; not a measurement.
{"material": "amorphous SiO₂/largely crystalline HfO₂ with an oxide layer of 75% Y and 25% Eu", "family": "dipole layers between amorphous silica and largely crystalline hafnia", "design": {"dopant": "Y", "codopant": "Eu", "share": 25}, "added_cations_1e14_per_cm2": {"Eu": 1.81, "Y": 5.44}, "method": "Learned potentials made this structure. NEP89 quenched the two films, and PET-MAD relaxed them, and then, with every mass set to 25 u, melted the middle of the stack at 5000 K, held it at 3200 K for 4.5 ps, cooled it to 1400 K in 9 ps and then to 100 K, and relaxed it. r²SCAN in VASP at 420 eV (PAW, Γ point, dipole correction) then relaxed it for up to 12 steps, towards 0.12 eV/Å. Atoms tagged 0 stayed where the potentials put them, and those tagged 2 moved as one body. A threshold shift is the vacuum step of a blank, which is the same stack with a layer of HfO₂, less this stack's. The learned potential is poor for open 4f shells, so it melted Y in place of Eu, and only the DFT relaxation tells the two apart. There Eu is trivalent, with its 4f electrons held in the core, so their levels are left out of the gap. Our DFT code has no PAW file of Eu, Gd or Yb with 4f in the core, so VASP calculated these cells. The undoped ones are our DFT code's.", "check_against_measurements": "This method missed its check: for six elements, differences between mean shifts were 0.32 V off, where 0.25 was allowed and predicting no change gives 0.44. That supports a large change's direction, and not its size. The other quantities are unchecked. No measured shift was compared for Eu. Measured with Y alone, in other stacks: −0.14 V for 0.1 nm of its oxide, and −0.22 V for 0.7 nm (Zheng et al., IEEE Transactions on Electron Devices, 2022).", "limits": "There is no silicon channel, gate metal or fixed charge, and the layer was put at the interface by hand. The potentials have no explicit long-range electrostatics. PET-MAD's energies favour large dipoles more than r²SCAN's do, so it probably exaggerates differences between layers. The slab's free faces can set its gap. The melt's height is fixed by an assumed volume for each oxide, which the added thickness mostly repeats.", "note": "This is one small glass. Its step scatters from glass to glass by 0.6 to 1.2 V, depending on the layer, so only the mean of many is a prediction. A state's shares are of its weight inside VASP's PAW spheres, and another division would give other shares.", "zero_of_the_shifts": "The blank only adds HfO₂ to HfO₂, which should shift nothing, yet its vacuum step lies 0.26 ± 0.05 V from that of the stack with no layer, for an unknown cause. So the zero of these shifts is unsure by about that much, and those from the blank were mostly more negative than the measured ones.", "threshold_shift_of_all_cells_V": {"mean": -0.601, "standard_error": 0.073, "cells": 128, "mean_from_the_stack_with_no_layer": -0.336}, "r2SCAN": {"vacuum_step_hafnia_less_silica_eV": 0.216, "slab_gap_eV": 3.883, "highest_filled_state_shares": {"Si": 0.0, "O": 0.94, "Hf": 0.05, "Eu": 0.0, "Y": 0.0}, "lowest_empty_state_shares": {"Si": 0.17, "O": 0.37, "Hf": 0.03, "Eu": 0.06, "Y": 0.37}, "threshold_shift_V": -2.129, "largest_force_left_eV_per_angstrom": 0.095, "dopants": {"Eu": {"effective_coordination_number": 5.9, "oxygen_bond_angstrom": 2.299, "share_of_its_oxygens_on_Si": 0.23, "share_of_its_oxygens_on_Hf": 0.69}, "Y": {"effective_coordination_number": 4.97, "oxygen_bond_angstrom": 2.237, "share_of_its_oxygens_on_Si": 0.29, "share_of_its_oxygens_on_Hf": 0.62}}, "Si_O_Si_bridges": 44, "oxygens_on_one_Si": 8, "O_O_bonds": 0}, "structure_from_the_learned_potentials": {"cell_angstrom": [10.5, 10.5, 29.0], "elements": "Si Si O O O O Si Si O Si Si Si O O Si O O O O O Si Si Si O Si Si O O Si Si O Si O O O O O Si Si O O O O O O O O O O O Si O Si O O O Si O O O Si O O O O O O O O Si Si O O O O O O O O Hf Hf O Hf Hf O O Hf O O Hf Hf O O O Hf O O O O O O O Hf O O Hf Hf Hf Hf O O Hf Hf O O O Hf Hf O O O O O O Hf O O Hf Hf O O O O Hf O O Hf O O O Hf O Hf O O Eu O O O O Y O Eu O O Y Y Y O Y O Y O O", "tags": "01010001011101111101010101100000111011110001101110110101101000011001101012222211222222211221121212121111111222211221222111212212121221111122111111111111111111111111", "positions_angstrom": [[0.085, 1.847, 6.344], [1.441, 8.594, 9.478], [5.733, 1.923, 9.007], [1.684, 1.97, 11.002], [9.48, 2.924, 5.713], [9.494, 8.159, 6.284], [8.336, 3.964, 6.34], [1.628, 0.382, 11.304], [6.788, 7.422, 6.055], [2.595, 3.337, 11.015], [6.793, 2.385, 10.175], [3.981, 9.955, 13.308], [6.843, 3.628, 5.766], [3.05, 6.48, 11.938], [4.434, 7.302, 11.479], [3.121, 3.729, 12.453], [2.998, 4.866, 15.293], [0.078, 0.003, 11.75], [8.656, 5.58, 6.236], [5.458, 0.132, 13.34], [0.212, 9.227, 6.636], [0.279, 4.985, 10.276], [4.4, 2.756, 8.612], [7.796, 4.859, 12.907], [8.275, 7.118, 6.716], [8.846, 7.143, 9.749], [2.065, 10.012, 9.991], [4.267, 8.167, 5.273], [3.259, 9.254, 6.023], [3.869, 7.798, 8.392], [1.657, 8.867, 5.912], [5.261, 3.991, 6.027], [7.692, 1.122, 13.99], [7.889, 6.341, 10.737], [9.466, 8.643, 13.274], [4.216, 2.88, 5.402], [4.389, 8.48, 12.62], [6.882, 0.634, 12.689], [2.32, 0.329, 15.902], [3.849, 3.175, 10.023], [1.594, 2.156, 5.795], [10.28, 0.24, 6.148], [2.362, 7.375, 8.82], [4.579, 7.796, 9.926], [2.789, 0.071, 12.403], [8.092, 7.309, 8.337], [8.255, 1.824, 9.651], [6.431, 1.738, 11.607], [6.73, 4.0, 10.535], [3.715, 9.208, 7.594], [7.033, 5.25, 11.553], [1.146, 7.938, 10.983], [5.203, 6.975, 5.952], [5.56, 6.124, 11.853], [8.313, 3.641, 7.921], [7.831, 10.113, 11.872], [9.304, 9.402, 11.883], [0.012, 2.103, 7.946], [10.198, 6.244, 9.42], [4.516, 6.73, 7.392], [3.172, 1.799, 6.072], [5.078, 5.465, 5.327], [3.427, 1.845, 7.683], [1.793, 4.492, 10.126], [9.861, 3.708, 10.014], [3.462, 0.288, 5.516], [4.916, 3.97, 7.639], [2.397, 1.953, 16.153], [9.223, 8.537, 10.472], [9.313, 2.744, 8.814], [1.428, 6.841, 12.142], [0.502, 9.185, 8.254], [0.476, 5.693, 16.016], [4.234, 4.123, 21.914], [1.758, 2.368, 23.672], [4.567, 5.873, 23.726], [9.817, 2.366, 23.726], [1.758, 5.87, 23.672], [10.497, 0.565, 17.978], [9.73, 5.932, 17.61], [3.124, 9.37, 22.199], [7.007, 9.372, 23.67], [5.712, 7.619, 23.3], [0.46, 4.115, 23.301], [4.234, 0.621, 21.915], [1.706, 7.621, 21.713], [0.459, 7.616, 23.3], [0.338, 5.573, 11.837], [8.01, 2.45, 20.09], [0.463, 0.616, 23.302], [8.375, 9.369, 22.199], [5.506, 7.296, 17.951], [5.594, 9.241, 19.676], [9.487, 0.617, 21.914], [4.336, 2.572, 18.026], [6.957, 7.616, 21.713], [7.748, 0.516, 18.153], [1.758, 9.368, 23.672], [5.525, 9.276, 16.365], [7.008, 5.872, 23.673], [5.429, 2.43, 16.242], [2.853, 9.431, 19.963], [6.853, 4.262, 19.637], [2.826, 5.802, 20.095], [8.137, 4.488, 17.954], [1.481, 7.687, 19.499], [1.469, 4.019, 19.546], [3.123, 5.872, 22.199], [5.709, 0.619, 23.301], [4.566, 9.369, 23.726], [7.004, 2.368, 23.671], [4.322, 9.162, 18.061], [9.26, 9.412, 18.275], [9.817, 5.867, 23.724], [1.707, 4.119, 21.716], [0.406, 5.912, 19.333], [8.374, 2.366, 22.2], [8.374, 5.867, 22.198], [4.564, 2.373, 23.727], [8.11, 9.305, 20.047], [2.877, 2.215, 19.651], [2.965, 7.51, 18.101], [9.484, 4.115, 21.915], [0.4, 2.333, 19.9], [3.124, 2.372, 22.199], [6.956, 0.618, 21.714], [2.878, 4.205, 17.966], [5.709, 4.12, 23.302], [1.549, 3.919, 16.083], [6.954, 4.121, 21.716], [8.087, 5.883, 20.149], [1.707, 0.622, 21.714], [9.485, 7.618, 21.912], [6.841, 7.53, 19.641], [0.121, 7.908, 17.599], [0.289, 3.902, 17.793], [6.49, 0.637, 19.677], [5.843, 5.74, 15.163], [4.235, 7.621, 21.912], [9.817, 9.367, 23.726], [1.459, 0.551, 19.489], [8.37, 2.319, 16.229], [4.134, 5.861, 18.545], [5.483, 4.366, 17.941], [8.693, 6.407, 15.598], [9.268, 2.355, 18.329], [0.152, 3.333, 14.639], [0.294, 9.313, 19.759], [8.672, 9.515, 16.125], [8.127, 7.524, 18.037], [6.843, 4.071, 16.148], [5.005, 0.641, 18.156], [9.8, 5.297, 14.003], [3.407, 10.134, 14.825], [2.595, 10.224, 17.402], [10.405, 8.305, 15.268], [9.693, 1.342, 14.894], [6.833, 7.535, 16.128], [0.875, 10.382, 15.268], [6.676, 0.613, 16.147], [5.534, 5.857, 20.012], [4.228, 5.102, 13.726], [1.083, 7.044, 13.678], [5.576, 2.534, 19.643]]}, "structure_after_r2SCAN": {"cell_angstrom": [10.5, 10.5, 29.0], "elements": "Si Si O O O O Si Si O Si Si Si O O Si O O O O O Si Si Si O Si Si O O Si Si O Si O O O O O Si Si O O O O O O O O O O O Si O Si O O O Si O O O Si O O O O O O O O Si Si O O O O O O O O Hf Hf O Hf Hf O O Hf O O Hf Hf O O O Hf O O O O O O O Hf O O Hf Hf Hf Hf O O Hf Hf O O O Hf Hf O O O O O O Hf O O Hf Hf O O O O Hf O O Hf O O O Hf O Hf O O Eu O O O O Y O Eu O O Y Y Y O Y O Y O O", "tags": "01010001011101111101010101100000111011110001101110110101101000011001101012222211222222211221121212121111111222211221222111212212121221111122111111111111111111111111", "positions_angstrom": [[0.085, 1.847, 6.344], [1.448, 8.605, 9.45], [5.733, 1.923, 9.007], [1.636, 1.953, 10.905], [9.48, 2.924, 5.713], [9.494, 8.159, 6.284], [8.336, 3.964, 6.34], [1.58, 0.372, 11.214], [6.788, 7.422, 6.055], [2.532, 3.32, 10.924], [6.818, 2.389, 10.124], [3.923, 9.861, 13.164], [6.843, 3.628, 5.766], [3.053, 6.408, 11.68], [4.455, 7.239, 11.369], [2.921, 3.768, 12.384], [2.994, 4.714, 15.253], [0.014, 0.016, 11.601], [8.656, 5.58, 6.236], [5.379, 0.041, 13.037], [0.212, 9.227, 6.636], [0.301, 4.969, 10.149], [4.4, 2.756, 8.612], [7.732, 4.662, 12.81], [8.275, 7.118, 6.716], [8.878, 7.089, 9.708], [2.091, 10.023, 9.917], [4.267, 8.167, 5.273], [3.259, 9.254, 6.023], [3.869, 7.798, 8.392], [1.657, 8.867, 5.912], [5.261, 3.991, 6.027], [7.661, 0.819, 13.812], [7.991, 6.284, 10.76], [9.462, 8.616, 13.097], [4.216, 2.88, 5.402], [4.31, 8.356, 12.552], [6.84, 0.508, 12.486], [2.277, 0.133, 15.721], [3.859, 3.148, 10.037], [1.594, 2.156, 5.795], [10.28, 0.24, 6.148], [2.362, 7.375, 8.82], [4.636, 7.823, 9.862], [2.703, 0.008, 12.326], [8.092, 7.309, 8.337], [8.268, 1.792, 9.612], [6.488, 1.781, 11.57], [6.742, 4.01, 10.382], [3.715, 9.208, 7.594], [7.034, 5.191, 11.475], [1.14, 7.972, 10.943], [5.203, 6.975, 5.952], [5.584, 6.08, 11.731], [8.313, 3.641, 7.921], [7.756, 10.006, 11.605], [9.274, 9.38, 11.723], [0.012, 2.103, 7.946], [10.217, 6.213, 9.288], [4.516, 6.73, 7.392], [3.172, 1.799, 6.072], [5.078, 5.465, 5.327], [3.427, 1.845, 7.683], [1.781, 4.423, 9.925], [9.833, 3.708, 10.016], [3.462, 0.288, 5.516], [4.916, 3.97, 7.639], [2.423, 1.74, 16.038], [9.276, 8.503, 10.338], [9.313, 2.744, 8.814], [1.471, 6.817, 12.017], [0.502, 9.185, 8.254], [0.421, 5.427, 15.765], [4.098, 3.841, 21.551], [1.622, 2.085, 23.308], [4.431, 5.59, 23.362], [9.681, 2.083, 23.363], [1.622, 5.588, 23.309], [10.416, 0.292, 17.638], [9.625, 5.69, 17.349], [2.988, 9.087, 21.836], [6.871, 9.089, 23.307], [5.576, 7.336, 22.937], [0.324, 3.833, 22.938], [4.098, 0.338, 21.552], [1.57, 7.338, 21.35], [0.323, 7.334, 22.937], [0.39, 5.564, 11.692], [7.841, 2.177, 19.761], [0.327, 0.334, 22.938], [8.239, 9.086, 21.835], [5.416, 7.031, 17.625], [5.5, 8.985, 19.324], [9.351, 0.335, 21.55], [4.216, 2.306, 17.653], [6.821, 7.334, 21.35], [7.646, 0.24, 17.861], [1.622, 9.086, 23.308], [5.473, 9.005, 16.049], [6.872, 5.589, 23.31], [5.346, 2.172, 15.896], [2.751, 9.135, 19.643], [6.705, 4.004, 19.287], [2.718, 5.541, 19.74], [8.01, 4.278, 17.596], [1.389, 7.434, 19.168], [1.372, 3.746, 19.248], [2.987, 5.59, 21.836], [5.573, 0.336, 22.938], [4.43, 9.087, 23.362], [6.868, 2.086, 23.307], [4.25, 8.887, 17.743], [9.172, 9.159, 17.996], [9.681, 5.584, 23.36], [1.571, 3.837, 21.352], [0.298, 5.66, 19.029], [8.238, 2.084, 21.836], [8.238, 5.585, 21.835], [4.428, 2.09, 23.364], [8.002, 9.007, 19.713], [2.778, 1.929, 19.322], [2.881, 7.254, 17.77], [9.348, 3.832, 21.552], [0.319, 2.057, 19.588], [2.988, 2.089, 21.835], [6.82, 0.336, 21.351], [2.77, 3.92, 17.705], [5.573, 3.838, 22.939], [1.5, 3.691, 15.892], [6.818, 3.838, 21.352], [7.962, 5.604, 19.786], [1.571, 0.339, 21.351], [9.349, 7.336, 21.548], [6.736, 7.261, 19.304], [0.044, 7.648, 17.33], [0.201, 3.67, 17.507], [6.351, 0.403, 19.343], [5.79, 5.569, 14.873], [4.099, 7.339, 21.549], [9.681, 9.084, 23.362], [1.375, 0.279, 19.168], [8.267, 2.113, 15.91], [4.028, 5.596, 18.194], [5.354, 4.103, 17.577], [8.7, 6.26, 15.306], [9.162, 2.103, 18.024], [0.174, 3.022, 14.443], [0.199, 9.062, 19.44], [8.652, 9.316, 15.868], [8.058, 7.274, 17.729], [6.738, 3.809, 15.798], [4.907, 0.378, 17.79], [9.804, 5.012, 13.797], [3.436, 10.022, 14.694], [2.488, 9.96, 17.189], [10.368, 8.088, 15.074], [9.649, 1.035, 14.697], [6.794, 7.302, 15.832], [0.886, 10.18, 15.013], [6.59, 0.362, 15.881], [5.415, 5.585, 19.656], [4.052, 5.16, 13.624], [1.236, 6.975, 13.57], [5.449, 2.277, 19.264]]}, "run_times": ["melt and quench of 2 cells with the learned potential PET-MAD, 64 runs (164 atoms): 2,312 to 5,777 s each on 4 vCPUs (AMD EPYC, Intel Xeon).", "r²SCAN relaxation in VASP, 128 runs (164 atoms): 1,114 to 4,416 s each on 16 vCPUs (AMD EPYC, Intel Xeon).", "HSE06 single point in VASP, 4 runs (164 atoms): 1,417 to 2,151 s each on 16 vCPUs (AMD EPYC)."]}